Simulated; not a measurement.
{"material": "amorphous B₀.₅Si₀.₅O₀.₇N₀.₇ on 4H-SiC", "family": "amorphous insulators on GaN and silicon carbide", "design": {"channel": "4H-SiC", "host": "B", "guest": "Si", "share": 0.5, "nitrogen": 0.5}, "what": "one periodic stack of amorphous B₀.₅Si₀.₅O₀.₇N₀.₇ and 4H-SiC(0001), with two interfaces", "formula": "B27C120H24N43O42Si147", "method": "Quenched from the melt with the learned potential PET-MAD, and partly relaxed in r²SCAN with the channel's inner planes held. The barriers use this stack's line-up, HSE06 edges for the channel, and dielectric-dependent PBE0 edges for the vibrating glass. The channel is two mirrored halves, whose backs are capped with hydrogen and face each other across a gap.", "check_against_measurements": {"summary": "Barriers for holes were compared with 18 photoemission values from three groups, mostly of simple oxides on GaN. A change of insulator within one group's values was 0.63 eV off, against 1.03 eV for predicting no change, but among the metal oxides alone it was hardly better than predicting no change. Barriers for electrons failed the same check (1.6 eV off, no better than no change), and oxynitrides, the interface's own dipole and the other properties are unchecked.", "properties": {"barrier for holes": {"bar": "missed, with an error in a change of 0.63 eV, where 0.5 was allowed and predicting no change gives 1.03", "least_change_taken_as_resolved": "0.65 eV"}}, "failed": {"barrier for electrons": "an error in a change of 1.63 eV, against a bar of 0.50 and 1.60 for predicting no change"}}, "known_limit": "Against 12 measured cases on GaN and SiC, ten of this method's conduction edges were within about 0.8 eV, as often high as low. MgO's was about 3 eV too low, and that of an oxide of Al and Ti 1.5 eV too high. So a change in the barrier for electrons between insulators was no better than predicting none.", "caveats": ["By our own rule, a cell is partly crystallised if its cations' strongest Bragg peak is over half a perfect crystal's. Glassy ones have 0.15 to 0.4 of it, and some lie between.", "The hybrid's gaps of these glasses can miss those of real films by about 2 eV either way. Silica's is 9.9 eV against a measured 8.9 (Afanas'ev and Stesmans, 2000), and MgO's barriers on GaN are 2.3 eV for holes and 0.1 for electrons, against a measured 1.2 and 2.8 (Supardan and colleagues, 2019)."], "against_photoemission": "This very pair wasn't compared. In the check's SiO₂ on 4H-SiC, the insulator's conduction edge over the channel's valence edge is 0.13 eV above one group's measured value, and the barrier for holes is 0.88 eV above one group's measured value. Nitrogen moves the valence edge, and this design may miss by another amount.", "quench_ps": 13.8, "partly_crystallised": false, "strongest_bragg_peak_of_the_cations": 0.183, "barriers_ev": {"electrons": 2.827, "holes": 0.748}, "r2scan_gap_at_one_k_point_ev": 0.344, "largest_force_left_ev_angstrom": 0.113, "structure_from_learned_potential": {"lattice_angstrom": [[9.228, 5.328, 0.0], [-9.228, 5.328, 0.0], [0.0, 0.0, 46.986]], "sites_fractional": [["Si", 0.99, 0.4941, 0.5865], ["Si", 0.1618, 0.8233, 0.5836], ["Si", 0.0001, 0.0001, 0.5821], ["Si", 0.1731, 0.3391, 0.5831], ["Si", 0.3296, 0.6638, 0.5846], ["Si", 0.3226, 0.158, 0.5853], ["Si", 0.5058, 0.5046, 0.5849], ["Si", 0.6681, 0.8335, 0.5825], ["Si", 0.4987, 0.9995, 0.5761], ["Si", 0.667, 0.334, 0.5819], ["Si", 0.8279, 0.6585, 0.582], ["Si", 0.8317, 0.1632, 0.5814], ["C", 0.162, 0.6589, 0.5708], ["C", 0.3294, 0.9958, 0.5706], ["C", 0.1663, 0.168, 0.5698], ["C", 0.3387, 0.5042, 0.5701], ["C", 0.498, 0.8314, 0.5707], ["C", 0.4945, 0.3292, 0.5719], ["C", 0.6664, 0.6682, 0.5692], ["C", 0.833, 0.998, 0.5691], ["C", 0.6656, 0.1654, 0.5689], ["C", 0.8335, 0.4966, 0.5681], ["C", 0.9993, 0.8311, 0.5708], ["C", 0.0003, 0.3327, 0.5715], ["Si", 0.1646, 0.6639, 0.5302], ["Si", 0.3321, 0.9995, 0.5292], ["Si", 0.1673, 0.1678, 0.5297], ["Si", 0.3345, 0.501, 0.5299], ["Si", 0.4991, 0.832, 0.5291], ["Si", 0.4983, 0.3332, 0.5305], ["Si", 0.6664, 0.6664, 0.5294], ["Si", 0.8338, 0.9994, 0.5291], ["Si", 0.6669, 0.1671, 0.5284], ["Si", 0.8342, 0.4999, 0.5292], ["Si", 0.9998, 0.8324, 0.5299], ["Si", 0.0005, 0.3342, 0.5302], ["C", 0.1667, 0.5, 0.5164], ["C", 0.3333, 0.8333, 0.5164], ["C", 0.1667, 1.0, 0.5164], ["C", 0.3333, 0.3333, 0.5164], ["C", 0.5, 0.6667, 0.5164], ["C", 0.5, 0.1667, 0.5164], ["C", 0.6667, 0.5, 0.5164], ["C", 0.8333, 0.8333, 0.5164], ["C", 0.6667, 1.0, 0.5164], ["C", 0.8333, 0.3333, 0.5164], ["C", 0.0, 0.6667, 0.5164], ["C", 0.0, 0.1667, 0.5164], ["Si", 0.1667, 0.5, 0.4761], ["Si", 0.3333, 0.8333, 0.4761], ["Si", 0.1667, 1.0, 0.4761], ["Si", 0.3333, 0.3333, 0.4761], ["Si", 0.5, 0.6667, 0.4761], ["Si", 0.5, 0.1667, 0.4761], ["Si", 0.6667, 0.5, 0.4761], ["Si", 0.8333, 0.8333, 0.4761], ["Si", 0.6667, 1.0, 0.4761], ["Si", 0.8333, 0.3333, 0.4761], ["Si", 0.0, 0.6667, 0.4761], ["Si", 0.0, 0.1667, 0.4761], ["C", 0.1667, 0.6667, 0.4626], ["C", 0.3333, 0.0, 0.4626], ["C", 0.1667, 0.1667, 0.4626], ["C", 0.3333, 0.5, 0.4626], ["C", 0.5, 0.8333, 0.4626], ["C", 0.5, 0.3333, 0.4626], ["C", 0.6667, 0.6667, 0.4626], ["C", 0.8333, 0.0, 0.4626], ["C", 0.6667, 0.1667, 0.4626], ["C", 0.8333, 0.5, 0.4626], ["C", 0.0, 0.8333, 0.4626], ["C", 0.0, 0.3333, 0.4626], ["Si", 0.1667, 0.6667, 0.4225], ["Si", 0.3333, 0.0, 0.4225], ["Si", 0.1667, 0.1667, 0.4225], ["Si", 0.3333, 0.5, 0.4225], ["Si", 0.5, 0.8333, 0.4225], ["Si", 0.5, 0.3333, 0.4225], ["Si", 0.6667, 0.6667, 0.4225], ["Si", 0.8333, 0.0, 0.4225], ["Si", 0.6667, 0.1667, 0.4225], ["Si", 0.8333, 0.5, 0.4225], ["Si", 0.0, 0.8333, 0.4225], ["Si", 0.0, 0.3333, 0.4225], ["C", 1.0, 0.5, 0.4092], ["C", 0.1667, 0.8333, 0.4092], ["C", 0.0, 0.0, 0.4092], ["C", 0.1667, 0.3333, 0.4092], ["C", 0.3333, 0.6667, 0.4092], ["C", 0.3333, 0.1667, 0.4092], ["C", 0.5, 0.5, 0.4092], ["C", 0.6667, 0.8333, 0.4092], ["C", 0.5, 1.0, 0.4092], ["C", 0.6667, 0.3333, 0.4092], ["C", 0.8333, 0.6667, 0.4092], ["C", 0.8333, 0.1667, 0.4092], ["Si", 1.0, 0.5, 0.3689], ["Si", 0.1667, 0.8333, 0.3689], ["Si", 0.0, 0.0, 0.3689], ["Si", 0.1667, 0.3333, 0.3689], ["Si", 0.3333, 0.6667, 0.3689], ["Si", 0.3333, 0.1667, 0.3689], ["Si", 0.5, 0.5, 0.3689], ["Si", 0.6667, 0.8333, 0.3689], ["Si", 0.5, 1.0, 0.3689], ["Si", 0.6667, 0.3333, 0.3689], ["Si", 0.8333, 0.6667, 0.3689], ["Si", 0.8333, 0.1667, 0.3689], ["C", 0.1667, 0.6667, 0.3555], ["C", 0.3333, 0.0, 0.3555], ["C", 0.1667, 0.1667, 0.3555], ["C", 0.3333, 0.5, 0.3555], ["C", 0.5, 0.8333, 0.3555], ["C", 0.5, 0.3333, 0.3555], ["C", 0.6667, 0.6667, 0.3555], ["C", 0.8333, 0.0, 0.3555], ["C", 0.6667, 0.1667, 0.3555], ["C", 0.8333, 0.5, 0.3555], ["C", 0.0, 0.8333, 0.3555], ["C", 0.0, 0.3333, 0.3555], ["H", 0.1667, 0.6667, 0.3327], ["H", 0.3333, 0.0, 0.3327], ["H", 0.1667, 0.1667, 0.3327], ["H", 0.3333, 0.5, 0.3327], ["H", 0.5, 0.8333, 0.3327], ["H", 0.5, 0.3333, 0.3327], ["H", 0.6667, 0.6667, 0.3327], ["H", 0.8333, 0.0, 0.3327], ["H", 0.6667, 0.1667, 0.3327], ["H", 0.8333, 0.5, 0.3327], ["H", 0.0, 0.8333, 0.3327], ["H", 0.0, 0.3333, 0.3327], ["Si", 0.9993, 0.5022, 0.9971], ["Si", 0.1667, 0.8367, 0.0001], ["Si", 0.0034, 0.0086, 0.9991], ["Si", 0.1655, 0.3358, 0.0013], ["Si", 0.3348, 0.6675, 0.0005], ["Si", 0.3288, 0.17, 0.0014], ["Si", 0.5038, 0.5034, 0.9993], ["Si", 0.6688, 0.8417, 0.9989], ["Si", 0.4958, 0.0009, 0.0008], ["Si", 0.6578, 0.3284, 0.0015], ["Si", 0.8368, 0.6689, 0.0013], ["Si", 0.8306, 0.1795, 0.9975], ["C", 0.1652, 0.6673, 0.0128], ["C", 0.3311, 0.0028, 0.0136], ["C", 0.1646, 0.1697, 0.0149], ["C", 0.3356, 0.5021, 0.0128], ["C", 0.501, 0.8359, 0.0135], ["C", 0.4972, 0.3363, 0.0144], ["C", 0.6689, 0.6727, 0.012], ["C", 0.8352, 0.0093, 0.011], ["C", 0.6633, 0.1651, 0.0138], ["C", 0.8312, 0.4975, 0.0128], ["C", 0.0017, 0.8397, 0.0132], ["C", 0.9995, 0.3387, 0.0123], ["Si", 0.1657, 0.6661, 0.0532], ["Si", 0.3327, 0.0002, 0.0538], ["Si", 0.1661, 0.1668, 0.0542], ["Si", 0.3339, 0.5003, 0.0535], ["Si", 0.5005, 0.8339, 0.0536], ["Si", 0.4995, 0.3341, 0.054], ["Si", 0.6668, 0.6678, 0.0532], ["Si", 0.8338, 0.0023, 0.0526], ["Si", 0.6664, 0.1659, 0.0537], ["Si", 0.8336, 0.4993, 0.0533], ["Si", 0.0008, 0.8351, 0.0536], ["Si", 0.9994, 0.3345, 0.0531], ["C", 0.1667, 0.5, 0.0669], ["C", 0.3333, 0.8333, 0.0669], ["C", 0.1667, 1.0, 0.0669], ["C", 0.3333, 0.3333, 0.0669], ["C", 0.5, 0.6667, 0.0669], ["C", 0.5, 0.1667, 0.0669], ["C", 0.6667, 0.5, 0.0669], ["C", 0.8333, 0.8333, 0.0669], ["C", 0.6667, 1.0, 0.0669], ["C", 0.8333, 0.3333, 0.0669], ["C", 0.0, 0.6667, 0.0669], ["C", 0.0, 0.1667, 0.0669], ["Si", 0.1667, 0.5, 0.1072], ["Si", 0.3333, 0.8333, 0.1072], ["Si", 0.1667, 1.0, 0.1072], ["Si", 0.3333, 0.3333, 0.1072], ["Si", 0.5, 0.6667, 0.1072], ["Si", 0.5, 0.1667, 0.1072], ["Si", 0.6667, 0.5, 0.1072], ["Si", 0.8333, 0.8333, 0.1072], ["Si", 0.6667, 1.0, 0.1072], ["Si", 0.8333, 0.3333, 0.1072], ["Si", 0.0, 0.6667, 0.1072], ["Si", 0.0, 0.1667, 0.1072], ["C", 0.1667, 0.6667, 0.1206], ["C", 0.3333, 0.0, 0.1206], ["C", 0.1667, 0.1667, 0.1206], ["C", 0.3333, 0.5, 0.1206], ["C", 0.5, 0.8333, 0.1206], ["C", 0.5, 0.3333, 0.1206], ["C", 0.6667, 0.6667, 0.1206], ["C", 0.8333, 0.0, 0.1206], ["C", 0.6667, 0.1667, 0.1206], ["C", 0.8333, 0.5, 0.1206], ["C", 0.0, 0.8333, 0.1206], ["C", 0.0, 0.3333, 0.1206], ["Si", 0.1667, 0.6667, 0.1608], ["Si", 0.3333, 0.0, 0.1608], ["Si", 0.1667, 0.1667, 0.1608], ["Si", 0.3333, 0.5, 0.1608], ["Si", 0.5, 0.8333, 0.1608], ["Si", 0.5, 0.3333, 0.1608], ["Si", 0.6667, 0.6667, 0.1608], ["Si", 0.8333, 0.0, 0.1608], ["Si", 0.6667, 0.1667, 0.1608], ["Si", 0.8333, 0.5, 0.1608], ["Si", 0.0, 0.8333, 0.1608], ["Si", 0.0, 0.3333, 0.1608], ["C", 1.0, 0.5, 0.174], ["C", 0.1667, 0.8333, 0.174], ["C", 0.0, 0.0, 0.174], ["C", 0.1667, 0.3333, 0.174], ["C", 0.3333, 0.6667, 0.174], ["C", 0.3333, 0.1667, 0.174], ["C", 0.5, 0.5, 0.174], ["C", 0.6667, 0.8333, 0.174], ["C", 0.5, 1.0, 0.174], ["C", 0.6667, 0.3333, 0.174], ["C", 0.8333, 0.6667, 0.174], ["C", 0.8333, 0.1667, 0.174], ["Si", 1.0, 0.5, 0.2143], ["Si", 0.1667, 0.8333, 0.2143], ["Si", 0.0, 0.0, 0.2143], ["Si", 0.1667, 0.3333, 0.2143], ["Si", 0.3333, 0.6667, 0.2143], ["Si", 0.3333, 0.1667, 0.2143], ["Si", 0.5, 0.5, 0.2143], ["Si", 0.6667, 0.8333, 0.2143], ["Si", 0.5, 1.0, 0.2143], ["Si", 0.6667, 0.3333, 0.2143], ["Si", 0.8333, 0.6667, 0.2143], ["Si", 0.8333, 0.1667, 0.2143], ["C", 0.1667, 0.6667, 0.2278], ["C", 0.3333, 0.0, 0.2278], ["C", 0.1667, 0.1667, 0.2278], ["C", 0.3333, 0.5, 0.2278], ["C", 0.5, 0.8333, 0.2278], ["C", 0.5, 0.3333, 0.2278], ["C", 0.6667, 0.6667, 0.2278], ["C", 0.8333, 0.0, 0.2278], ["C", 0.6667, 0.1667, 0.2278], ["C", 0.8333, 0.5, 0.2278], ["C", 0.0, 0.8333, 0.2278], ["C", 0.0, 0.3333, 0.2278], ["H", 0.1667, 0.6667, 0.2505], ["H", 0.3333, 0.0, 0.2505], ["H", 0.1667, 0.1667, 0.2505], ["H", 0.3333, 0.5, 0.2505], ["H", 0.5, 0.8333, 0.2505], ["H", 0.5, 0.3333, 0.2505], ["H", 0.6667, 0.6667, 0.2505], ["H", 0.8333, 0.0, 0.2505], ["H", 0.6667, 0.1667, 0.2505], ["H", 0.8333, 0.5, 0.2505], ["H", 0.0, 0.8333, 0.2505], ["H", 0.0, 0.3333, 0.2505], ["Si", 0.4844, 0.3194, 0.9519], ["B", 0.9083, 0.3133, 0.6916], ["N", 0.7231, 0.7107, 0.7441], ["Si", 0.6766, 0.5861, 0.6421], ["N", 0.488, 0.5836, 0.7123], ["N", 0.6538, 0.3954, 0.7808], ["B", 0.8316, 0.7713, 0.6862], ["B", 0.1337, 0.0917, 0.6328], ["N", 0.1061, 0.8123, 0.8506], ["O", 0.4357, 0.5957, 0.9256], ["N", 0.481, 0.3086, 0.9156], ["N", 0.3082, 0.1034, 0.7504], ["O", 0.9101, 0.919, 0.6937], ["Si", 0.486, 0.3379, 0.8515], ["B", 0.1793, 0.1991, 0.8617], ["O", 0.8705, 0.6764, 0.9675], ["B", 0.7987, 0.4768, 0.6283], ["Si", 0.0055, 0.6802, 0.9503], ["N", 0.5157, 0.4887, 0.9627], ["O", 0.3167, 0.0241, 0.8402], ["O", 0.8519, 0.8186, 0.8834], ["B", 0.2645, 0.8982, 0.8535], ["Si", 0.0651, 0.3985, 0.7798], ["O", 0.5577, 0.0908, 0.74], ["N", 0.17, 0.8229, 0.9623], ["N", 0.9785, 0.217, 0.7034], ["N", 0.1088, 0.9611, 0.7959], ["O", 0.97, 0.7185, 0.9189], ["N", 0.8171, 0.2234, 0.9619], ["O", 0.3318, 0.6555, 0.7533], ["O", 0.9151, 0.5634, 0.8076], ["N", 0.2016, 0.238, 0.9158], ["Si", 0.429, 0.0535, 0.7633], ["N", 0.0019, 0.4916, 0.6804], ["B", 0.1136, 0.2922, 0.9006], ["O", 0.5325, 0.7285, 0.8538], ["B", 0.9594, 0.4264, 0.6497], ["O", 0.3297, 0.8793, 0.7701], ["N", 0.3297, 0.8107, 0.8639], ["N", 0.5089, 0.526, 0.6222], ["B", 0.8359, 0.1582, 0.6429], ["N", 0.5166, 0.1326, 0.7947], ["B", 0.2945, 0.7556, 0.8946], ["O", 0.5725, 0.0923, 0.6856], ["Si", 0.3079, 0.7286, 0.7809], ["O", 0.0087, 0.0181, 0.6169], ["N", 0.7858, 0.3353, 0.7063], ["Si", 0.9258, 0.3559, 0.937], ["B", 0.6016, 0.6452, 0.7294], ["O", 0.4967, 0.2671, 0.716], ["Si", 0.1477, 0.4107, 0.8417], ["N", 0.3428, 0.6888, 0.9646], ["N", 0.3999, 0.9785, 0.6458], ["N", 0.1123, 0.2898, 0.8692], ["Si", 0.6501, 0.3551, 0.8995], ["O", 0.5409, 0.5124, 0.8555], ["Si", 0.8341, 0.503, 0.6888], ["B", 0.723, 0.8486, 0.9375], ["B", 0.5548, 0.0684, 0.8149], ["B", 0.0352, 0.5643, 0.8136], ["O", 0.5492, 0.8814, 0.6632], ["N", 0.8854, 0.2797, 0.6593], ["B", 0.4651, 0.5801, 0.8507], ["O", 0.156, 0.3211, 0.9664], ["N", 0.3293, 0.6629, 0.6225], ["Si", 0.3332, 0.8388, 0.9526], ["Si", 0.8114, 0.685, 0.9076], ["O", 0.3226, 0.508, 0.8418], ["B", 0.3832, 0.6779, 0.9364], ["B", 0.3571, 0.2077, 0.7275], ["Si", 0.2843, 0.2668, 0.6767], ["O", 0.0986, 0.3403, 0.8094], ["N", 0.5907, 0.0005, 0.8335], ["N", 0.1202, 0.1403, 0.6607], ["B", 0.5535, 0.29, 0.7978], ["N", 0.7387, 0.4796, 0.6583], ["Si", 0.9664, 0.0806, 0.6813], ["O", 0.0366, 0.3426, 0.9153], ["B", 0.34, 0.265, 0.9014], ["Si", 0.3447, 0.5063, 0.6345], ["Si", 0.879, 0.7152, 0.7374], ["Si", 0.1218, 0.0085, 0.7626], ["B", 0.5493, 0.5918, 0.9397], ["O", 0.3891, 0.7468, 0.8104], ["N", 0.2465, 0.5628, 0.7049], ["O", 0.4688, 0.9849, 0.9657], ["N", 0.6934, 0.6999, 0.9298], ["Si", 0.4745, 0.8295, 0.84], ["N", 0.0751, 0.5279, 0.841], ["O", 0.6848, 0.3379, 0.6158], ["N", 0.1481, 0.4021, 0.7489], ["O", 0.6686, 0.8432, 0.6171], ["N", 0.791, 0.9684, 0.9178], ["Si", 0.6074, 0.2023, 0.7129], ["O", 0.1491, 0.6472, 0.8945], ["O", 0.2212, 0.7153, 0.6695], ["B", 0.8247, 0.908, 0.8973], ["N", 0.3337, 0.4471, 0.6688], ["O", 0.0311, 0.0376, 0.9639], ["Si", 0.171, 0.1894, 0.9515], ["N", 0.2572, 0.247, 0.713], ["O", 0.8226, 0.0326, 0.6577], ["O", 0.098, 0.0747, 0.8475], ["O", 0.7442, 0.5291, 0.8937], ["O", 0.1682, 0.8045, 0.6181], ["O", 0.0294, 0.8662, 0.7425], ["O", 0.2044, 0.3687, 0.6177], ["O", 0.6014, 0.2995, 0.8667], ["Si", 0.1416, 0.971, 0.8288], ["N", 0.7997, 0.6145, 0.6163], ["Si", 0.68, 0.8613, 0.651], ["B", 0.1575, 0.5916, 0.6858], ["O", 0.4673, 0.3062, 0.8183], ["N", 0.9979, 0.5156, 0.958], ["B", 0.3689, 0.5406, 0.6957], ["N", 0.7201, 0.7362, 0.6639], ["N", 0.3751, 0.7941, 0.9196], ["O", 0.6712, 0.8578, 0.964], ["O", 0.3839, 0.192, 0.6662], ["O", 0.1359, 0.5857, 0.7897], ["N", 0.3279, 0.2509, 0.871], ["B", 0.243, 0.5425, 0.7356], ["B", 0.3575, 0.0956, 0.6446], ["B", 0.5097, 0.9896, 0.666], ["N", 0.321, 0.1881, 0.9647], ["O", 0.8999, 0.3599, 0.7765], ["Si", 0.1079, 0.2451, 0.7298], ["O", 0.8069, 0.143, 0.6154], ["N", 0.755, 0.311, 0.9207], ["N", 0.2729, 0.112, 0.621], ["B", 0.7087, 0.2561, 0.9497], ["O", 0.0612, 0.1216, 0.754], ["N", 0.9535, 0.4862, 0.6229], ["Si", 0.1238, 0.6723, 0.8613], ["Si", 0.8262, 0.4699, 0.7774], ["Si", 0.2819, 0.7869, 0.6387], ["N", 0.8678, 0.6713, 0.7005], ["N", 0.6181, 0.2932, 0.9657], ["O", 0.9018, 0.5871, 0.752]]}, "structure_after_r2scan": {"lattice_angstrom": [[9.228, 5.328, 0.0], [-9.228, 5.328, 0.0], [0.0, 0.0, 46.986]], "sites_fractional": [["Si", 0.9905, 0.4927, 0.5868], ["Si", 0.1624, 0.8221, 0.584], ["Si", 0.0005, 0.9991, 0.5823], ["Si", 0.1729, 0.3369, 0.5832], ["Si", 0.3294, 0.6615, 0.5848], ["Si", 0.323, 0.1561, 0.5853], ["Si", 0.5061, 0.5029, 0.5852], ["Si", 0.6692, 0.8321, 0.5826], ["Si", 0.4991, 0.9983, 0.577], ["Si", 0.667, 0.3322, 0.5822], ["Si", 0.8277, 0.6568, 0.5823], ["Si", 0.8311, 0.1609, 0.582], ["C", 0.1624, 0.658, 0.5707], ["C", 0.3299, 0.9942, 0.5704], ["C", 0.1665, 0.1667, 0.5697], ["C", 0.3383, 0.5021, 0.57], ["C", 0.4986, 0.8301, 0.5709], ["C", 0.4951, 0.3281, 0.5719], ["C", 0.6664, 0.6668, 0.5691], ["C", 0.8334, 0.9971, 0.5691], ["C", 0.6657, 0.164, 0.5689], ["C", 0.8338, 0.4954, 0.5682], ["C", 0.9996, 0.8298, 0.571], ["C", 1.0, 0.3307, 0.5717], ["Si", 0.1646, 0.6636, 0.5304], ["Si", 0.3325, 0.9993, 0.5293], ["Si", 0.1673, 0.1676, 0.5298], ["Si", 0.3345, 0.5007, 0.53], ["Si", 0.4993, 0.832, 0.5293], ["Si", 0.4984, 0.3329, 0.5307], ["Si", 0.6665, 0.6664, 0.5296], ["Si", 0.8339, 0.9992, 0.5293], ["Si", 0.6667, 0.1668, 0.5287], ["Si", 0.8343, 0.4996, 0.5294], ["Si", 0.9998, 0.832, 0.5302], ["Si", 0.0004, 0.3336, 0.5305], ["C", 0.1667, 0.5, 0.5164], ["C", 0.3333, 0.8333, 0.5164], ["C", 0.1667, 1.0, 0.5164], ["C", 0.3333, 0.3333, 0.5164], ["C", 0.5, 0.6667, 0.5164], ["C", 0.5, 0.1667, 0.5164], ["C", 0.6667, 0.5, 0.5164], ["C", 0.8333, 0.8333, 0.5164], ["C", 0.6667, 1.0, 0.5164], ["C", 0.8333, 0.3333, 0.5164], ["C", 0.0, 0.6667, 0.5164], ["C", 0.0, 0.1667, 0.5164], ["Si", 0.1667, 0.5, 0.4761], ["Si", 0.3333, 0.8333, 0.4761], ["Si", 0.1667, 1.0, 0.4761], ["Si", 0.3333, 0.3333, 0.4761], ["Si", 0.5, 0.6667, 0.4761], ["Si", 0.5, 0.1667, 0.4761], ["Si", 0.6667, 0.5, 0.4761], ["Si", 0.8333, 0.8333, 0.4761], ["Si", 0.6667, 1.0, 0.4761], ["Si", 0.8333, 0.3333, 0.4761], ["Si", 0.0, 0.6667, 0.4761], ["Si", 0.0, 0.1667, 0.4761], ["C", 0.1667, 0.6667, 0.4626], ["C", 0.3333, 0.0, 0.4626], ["C", 0.1667, 0.1667, 0.4626], ["C", 0.3333, 0.5, 0.4626], ["C", 0.5, 0.8333, 0.4626], ["C", 0.5, 0.3333, 0.4626], ["C", 0.6667, 0.6667, 0.4626], ["C", 0.8333, 0.0, 0.4626], ["C", 0.6667, 0.1667, 0.4626], ["C", 0.8333, 0.5, 0.4626], ["C", 0.0, 0.8333, 0.4626], ["C", 0.0, 0.3333, 0.4626], ["Si", 0.1667, 0.6667, 0.4225], ["Si", 0.3333, 0.0, 0.4225], ["Si", 0.1667, 0.1667, 0.4225], ["Si", 0.3333, 0.5, 0.4225], ["Si", 0.5, 0.8333, 0.4225], ["Si", 0.5, 0.3333, 0.4225], ["Si", 0.6667, 0.6667, 0.4225], ["Si", 0.8333, 0.0, 0.4225], ["Si", 0.6667, 0.1667, 0.4225], ["Si", 0.8333, 0.5, 0.4225], ["Si", 0.0, 0.8333, 0.4225], ["Si", 0.0, 0.3333, 0.4225], ["C", 1.0, 0.5, 0.4092], ["C", 0.1667, 0.8333, 0.4092], ["C", 0.0, 0.0, 0.4092], ["C", 0.1667, 0.3333, 0.4092], ["C", 0.3333, 0.6667, 0.4092], ["C", 0.3333, 0.1667, 0.4092], ["C", 0.5, 0.5, 0.4092], ["C", 0.6667, 0.8333, 0.4092], ["C", 0.5, 1.0, 0.4092], ["C", 0.6667, 0.3333, 0.4092], ["C", 0.8333, 0.6667, 0.4092], ["C", 0.8333, 0.1667, 0.4092], ["Si", 1.0, 0.5, 0.3689], ["Si", 0.1667, 0.8333, 0.3689], ["Si", 0.0, 0.0, 0.3689], ["Si", 0.1667, 0.3333, 0.3689], ["Si", 0.3333, 0.6667, 0.3689], ["Si", 0.3333, 0.1667, 0.3689], ["Si", 0.5, 0.5, 0.3689], ["Si", 0.6667, 0.8333, 0.3689], ["Si", 0.5, 1.0, 0.3689], ["Si", 0.6667, 0.3333, 0.3689], ["Si", 0.8333, 0.6667, 0.3689], ["Si", 0.8333, 0.1667, 0.3689], ["C", 0.1667, 0.6667, 0.3555], ["C", 0.3333, 0.0, 0.3555], ["C", 0.1667, 0.1667, 0.3555], ["C", 0.3333, 0.5, 0.3555], ["C", 0.5, 0.8333, 0.3555], ["C", 0.5, 0.3333, 0.3555], ["C", 0.6667, 0.6667, 0.3555], ["C", 0.8333, 0.0, 0.3555], ["C", 0.6667, 0.1667, 0.3555], ["C", 0.8333, 0.5, 0.3555], ["C", 0.0, 0.8333, 0.3555], ["C", 0.0, 0.3333, 0.3555], ["H", 0.1667, 0.6667, 0.3327], ["H", 0.3333, 0.0, 0.3327], ["H", 0.1667, 0.1667, 0.3327], ["H", 0.3333, 0.5, 0.3327], ["H", 0.5, 0.8333, 0.3327], ["H", 0.5, 0.3333, 0.3327], ["H", 0.6667, 0.6667, 0.3327], ["H", 0.8333, 0.0, 0.3327], ["H", 0.6667, 0.1667, 0.3327], ["H", 0.8333, 0.5, 0.3327], ["H", 0.0, 0.8333, 0.3327], ["H", 0.0, 0.3333, 0.3327], ["Si", 0.9995, 0.5016, 0.9972], ["Si", 0.1673, 0.836, 0.0001], ["Si", 0.0044, 0.0083, 0.9992], ["Si", 0.1656, 0.3351, 0.0014], ["Si", 0.3354, 0.667, 0.0007], ["Si", 0.3297, 0.1701, 0.0014], ["Si", 0.5047, 0.5031, 0.9994], ["Si", 0.6691, 0.8405, 0.9987], ["Si", 0.4964, 0.0002, 0.0008], ["Si", 0.6585, 0.3281, 0.0015], ["Si", 0.8373, 0.6689, 0.0012], ["Si", 0.8312, 0.1785, 0.9976], ["C", 0.1656, 0.6671, 0.013], ["C", 0.3316, 0.0028, 0.0136], ["C", 0.1652, 0.1694, 0.015], ["C", 0.3356, 0.5011, 0.0129], ["C", 0.5019, 0.8356, 0.0136], ["C", 0.498, 0.336, 0.0145], ["C", 0.6699, 0.6725, 0.0122], ["C", 0.8356, 0.0083, 0.0109], ["C", 0.6637, 0.1646, 0.0139], ["C", 0.8314, 0.4975, 0.0128], ["C", 0.0022, 0.8395, 0.0133], ["C", 0.0, 0.3382, 0.0125], ["Si", 0.1657, 0.6659, 0.0532], ["Si", 0.3326, 0.0002, 0.0537], ["Si", 0.1661, 0.1667, 0.0542], ["Si", 0.3339, 0.5001, 0.0534], ["Si", 0.5008, 0.8339, 0.0535], ["Si", 0.4995, 0.3339, 0.054], ["Si", 0.667, 0.6677, 0.0531], ["Si", 0.8338, 0.002, 0.0525], ["Si", 0.6663, 0.1656, 0.0537], ["Si", 0.8333, 0.499, 0.0532], ["Si", 0.001, 0.8352, 0.0535], ["Si", 0.9995, 0.3345, 0.0531], ["C", 0.1667, 0.5, 0.0669], ["C", 0.3333, 0.8333, 0.0669], ["C", 0.1667, 1.0, 0.0669], ["C", 0.3333, 0.3333, 0.0669], ["C", 0.5, 0.6667, 0.0669], ["C", 0.5, 0.1667, 0.0669], ["C", 0.6667, 0.5, 0.0669], ["C", 0.8333, 0.8333, 0.0669], ["C", 0.6667, 1.0, 0.0669], ["C", 0.8333, 0.3333, 0.0669], ["C", 0.0, 0.6667, 0.0669], ["C", 0.0, 0.1667, 0.0669], ["Si", 0.1667, 0.5, 0.1072], ["Si", 0.3333, 0.8333, 0.1072], ["Si", 0.1667, 1.0, 0.1072], ["Si", 0.3333, 0.3333, 0.1072], ["Si", 0.5, 0.6667, 0.1072], ["Si", 0.5, 0.1667, 0.1072], ["Si", 0.6667, 0.5, 0.1072], ["Si", 0.8333, 0.8333, 0.1072], ["Si", 0.6667, 1.0, 0.1072], ["Si", 0.8333, 0.3333, 0.1072], ["Si", 0.0, 0.6667, 0.1072], ["Si", 0.0, 0.1667, 0.1072], ["C", 0.1667, 0.6667, 0.1206], ["C", 0.3333, 0.0, 0.1206], ["C", 0.1667, 0.1667, 0.1206], ["C", 0.3333, 0.5, 0.1206], ["C", 0.5, 0.8333, 0.1206], ["C", 0.5, 0.3333, 0.1206], ["C", 0.6667, 0.6667, 0.1206], ["C", 0.8333, 0.0, 0.1206], ["C", 0.6667, 0.1667, 0.1206], ["C", 0.8333, 0.5, 0.1206], ["C", 0.0, 0.8333, 0.1206], ["C", 0.0, 0.3333, 0.1206], ["Si", 0.1667, 0.6667, 0.1608], ["Si", 0.3333, 0.0, 0.1608], ["Si", 0.1667, 0.1667, 0.1608], ["Si", 0.3333, 0.5, 0.1608], ["Si", 0.5, 0.8333, 0.1608], ["Si", 0.5, 0.3333, 0.1608], ["Si", 0.6667, 0.6667, 0.1608], ["Si", 0.8333, 0.0, 0.1608], ["Si", 0.6667, 0.1667, 0.1608], ["Si", 0.8333, 0.5, 0.1608], ["Si", 0.0, 0.8333, 0.1608], ["Si", 0.0, 0.3333, 0.1608], ["C", 1.0, 0.5, 0.174], ["C", 0.1667, 0.8333, 0.174], ["C", 0.0, 0.0, 0.174], ["C", 0.1667, 0.3333, 0.174], ["C", 0.3333, 0.6667, 0.174], ["C", 0.3333, 0.1667, 0.174], ["C", 0.5, 0.5, 0.174], ["C", 0.6667, 0.8333, 0.174], ["C", 0.5, 1.0, 0.174], ["C", 0.6667, 0.3333, 0.174], ["C", 0.8333, 0.6667, 0.174], ["C", 0.8333, 0.1667, 0.174], ["Si", 1.0, 0.5, 0.2143], ["Si", 0.1667, 0.8333, 0.2143], ["Si", 0.0, 0.0, 0.2143], ["Si", 0.1667, 0.3333, 0.2143], ["Si", 0.3333, 0.6667, 0.2143], ["Si", 0.3333, 0.1667, 0.2143], ["Si", 0.5, 0.5, 0.2143], ["Si", 0.6667, 0.8333, 0.2143], ["Si", 0.5, 1.0, 0.2143], ["Si", 0.6667, 0.3333, 0.2143], ["Si", 0.8333, 0.6667, 0.2143], ["Si", 0.8333, 0.1667, 0.2143], ["C", 0.1667, 0.6667, 0.2278], ["C", 0.3333, 0.0, 0.2278], ["C", 0.1667, 0.1667, 0.2278], ["C", 0.3333, 0.5, 0.2278], ["C", 0.5, 0.8333, 0.2278], ["C", 0.5, 0.3333, 0.2278], ["C", 0.6667, 0.6667, 0.2278], ["C", 0.8333, 0.0, 0.2278], ["C", 0.6667, 0.1667, 0.2278], ["C", 0.8333, 0.5, 0.2278], ["C", 0.0, 0.8333, 0.2278], ["C", 0.0, 0.3333, 0.2278], ["H", 0.1667, 0.6667, 0.2505], ["H", 0.3333, 0.0, 0.2505], ["H", 0.1667, 0.1667, 0.2505], ["H", 0.3333, 0.5, 0.2505], ["H", 0.5, 0.8333, 0.2505], ["H", 0.5, 0.3333, 0.2505], ["H", 0.6667, 0.6667, 0.2505], ["H", 0.8333, 0.0, 0.2505], ["H", 0.6667, 0.1667, 0.2505], ["H", 0.8333, 0.5, 0.2505], ["H", 0.0, 0.8333, 0.2505], ["H", 0.0, 0.3333, 0.2505], ["Si", 0.4863, 0.3201, 0.9518], ["B", 0.9117, 0.3089, 0.6916], ["N", 0.7241, 0.706, 0.7446], ["Si", 0.6764, 0.5819, 0.6427], ["N", 0.4912, 0.5734, 0.7121], ["N", 0.6526, 0.3852, 0.7812], ["B", 0.8343, 0.7664, 0.6864], ["B", 0.1351, 0.0891, 0.6328], ["N", 0.1128, 0.8116, 0.8507], ["O", 0.4383, 0.5955, 0.926], ["N", 0.4836, 0.3105, 0.9156], ["N", 0.3094, 0.0937, 0.7496], ["O", 0.9152, 0.9141, 0.6934], ["Si", 0.4868, 0.3311, 0.8509], ["B", 0.1824, 0.1979, 0.8616], ["O", 0.8729, 0.6765, 0.9675], ["B", 0.7978, 0.4721, 0.6286], ["Si", 0.0067, 0.6791, 0.9501], ["N", 0.5204, 0.4898, 0.9629], ["O", 0.3239, 0.0247, 0.841], ["O", 0.8586, 0.8208, 0.8834], ["B", 0.2707, 0.897, 0.8536], ["Si", 0.0635, 0.3901, 0.7792], ["O", 0.557, 0.079, 0.7387], ["N", 0.1709, 0.8214, 0.9624], ["N", 0.9806, 0.2107, 0.7034], ["N", 0.1184, 0.9582, 0.796], ["O", 0.9719, 0.7168, 0.9187], ["N", 0.8181, 0.2235, 0.9622], ["O", 0.3405, 0.6407, 0.755], ["O", 0.9133, 0.5516, 0.8076], ["N", 0.2036, 0.2381, 0.9158], ["Si", 0.4287, 0.0413, 0.7621], ["N", 0.0051, 0.4861, 0.6809], ["B", 0.1149, 0.2915, 0.9004], ["O", 0.5316, 0.7201, 0.8527], ["B", 0.9611, 0.4222, 0.6499], ["O", 0.3284, 0.8666, 0.7682], ["N", 0.3355, 0.8085, 0.8641], ["N", 0.5085, 0.5232, 0.6225], ["B", 0.837, 0.1534, 0.643], ["N", 0.5148, 0.1197, 0.7936], ["B", 0.2983, 0.7527, 0.8944], ["O", 0.5771, 0.0888, 0.6846], ["Si", 0.3078, 0.7186, 0.7804], ["O", 0.0092, 0.0172, 0.6169], ["N", 0.787, 0.3291, 0.7062], ["Si", 0.9264, 0.3548, 0.9369], ["B", 0.6039, 0.6374, 0.7294], ["O", 0.4984, 0.2595, 0.7158], ["Si", 0.1498, 0.4063, 0.8409], ["N", 0.343, 0.6871, 0.9649], ["N", 0.4017, 0.9747, 0.6452], ["N", 0.1148, 0.2883, 0.8692], ["Si", 0.6516, 0.3553, 0.8993], ["O", 0.5451, 0.5065, 0.8535], ["Si", 0.8346, 0.4965, 0.6893], ["B", 0.726, 0.847, 0.9373], ["B", 0.558, 0.0583, 0.8136], ["B", 0.0362, 0.5578, 0.8132], ["O", 0.5512, 0.8774, 0.6623], ["N", 0.8886, 0.2758, 0.6591], ["B", 0.4675, 0.5727, 0.8486], ["O", 0.1548, 0.319, 0.9666], ["N", 0.3276, 0.658, 0.6225], ["Si", 0.3336, 0.8362, 0.9525], ["Si", 0.8141, 0.6847, 0.9069], ["O", 0.3249, 0.4971, 0.84], ["B", 0.3848, 0.6766, 0.9368], ["B", 0.3584, 0.1988, 0.727], ["Si", 0.2868, 0.263, 0.6767], ["O", 0.0956, 0.3327, 0.8091], ["N", 0.5961, 0.9937, 0.8324], ["N", 0.1226, 0.1357, 0.6607], ["B", 0.5512, 0.2773, 0.7973], ["N", 0.7414, 0.4776, 0.6585], ["Si", 0.9692, 0.0754, 0.6814], ["O", 0.0371, 0.3409, 0.9155], ["B", 0.3424, 0.2663, 0.9012], ["Si", 0.344, 0.5022, 0.6348], ["Si", 0.8783, 0.7075, 0.7378], ["Si", 0.1253, 0.0011, 0.7625], ["B", 0.5529, 0.5918, 0.9397], ["O", 0.3823, 0.7416, 0.8108], ["N", 0.2521, 0.563, 0.7057], ["O", 0.4685, 0.9822, 0.9659], ["N", 0.6956, 0.699, 0.9292], ["Si", 0.4764, 0.8245, 0.8395], ["N", 0.0811, 0.5267, 0.8405], ["O", 0.6849, 0.3328, 0.616], ["N", 0.1491, 0.3938, 0.7487], ["O", 0.6729, 0.8389, 0.6171], ["N", 0.8012, 0.9688, 0.9187], ["Si", 0.6092, 0.1952, 0.7124], ["O", 0.1533, 0.6439, 0.8942], ["O", 0.223, 0.711, 0.6696], ["B", 0.8358, 0.9131, 0.8975], ["N", 0.3328, 0.4432, 0.6689], ["O", 0.0339, 0.0371, 0.9642], ["Si", 0.1719, 0.1893, 0.9514], ["N", 0.259, 0.2397, 0.7129], ["O", 0.8253, 0.0282, 0.6578], ["O", 0.1028, 0.0734, 0.8474], ["O", 0.7475, 0.5286, 0.8932], ["O", 0.168, 0.801, 0.6183], ["O", 0.0296, 0.8574, 0.7431], ["O", 0.2051, 0.3641, 0.6177], ["O", 0.6024, 0.2951, 0.8669], ["Si", 0.1489, 0.9704, 0.8291], ["N", 0.7959, 0.6082, 0.6163], ["Si", 0.6831, 0.8573, 0.651], ["B", 0.161, 0.5881, 0.6865], ["O", 0.4639, 0.2905, 0.8181], ["N", 0.9984, 0.5146, 0.9582], ["B", 0.3727, 0.5383, 0.6959], ["N", 0.7217, 0.7323, 0.6642], ["N", 0.3763, 0.7925, 0.9199], ["O", 0.6696, 0.8515, 0.9639], ["O", 0.386, 0.1882, 0.6659], ["O", 0.1344, 0.5781, 0.7888], ["N", 0.3306, 0.2511, 0.8712], ["B", 0.2488, 0.5347, 0.7361], ["B", 0.3592, 0.0923, 0.6442], ["B", 0.513, 0.9864, 0.6651], ["N", 0.3225, 0.1904, 0.9648], ["O", 0.8984, 0.3505, 0.7757], ["Si", 0.1095, 0.2371, 0.7298], ["O", 0.7999, 0.1351, 0.6157], ["N", 0.7554, 0.3104, 0.921], ["N", 0.2736, 0.1085, 0.6208], ["B", 0.7083, 0.2544, 0.9499], ["O", 0.0644, 0.1139, 0.754], ["N", 0.9538, 0.4833, 0.6232], ["Si", 0.13, 0.671, 0.8608], ["Si", 0.8244, 0.46, 0.7773], ["Si", 0.2821, 0.7825, 0.6389], ["N", 0.8681, 0.6651, 0.7009], ["N", 0.6171, 0.2902, 0.9659], ["O", 0.9, 0.5789, 0.7522]]}, "definitions": "The barrier for holes is the channel's valence edge less the insulator's, and that for electrons is the insulator's conduction edge less the channel's. By our own rule, the glass's valence edge passes over one filled level for every 20 anions, which in oxides usually puts it 0.2 to 0.7 eV under the highest, and with nitrogen can put it further. Its conduction edge passes over up to as many empty levels that are spread over fewer than ten atoms.", "run_times": ["r²SCAN and HSE06 on the channel's crystal (8 atoms): 8 s on 16 vCPUs (Intel Xeon).", "melt, quench and vibrations of the glass with PET-MAD, 6 runs (134 atoms): 2,692 to 3,942 s each on 4 vCPUs (AMD EPYC).", "r²SCAN relaxation of the glass in the DFT code, 6 runs (134 atoms): 124 to 502 s each on 16 vCPUs (AMD EPYC, Intel Xeon).", "levels of the glass in the DFT code, once with HSE06 and twice with dielectric-dependent PBE0, 6 runs (134 atoms): 276 to 557 s each on 16 vCPUs (AMD EPYC, Intel Xeon).", "melt and quench of the insulator on the channel with PET-MAD, 10 runs (307 atoms): 1,153 to 1,946 s each on 16 vCPUs (AMD EPYC, Intel Xeon).", "r²SCAN relaxation of the stack in the DFT code, 10 runs (403 atoms): 193 to 441 s each on 16 vCPUs (AMD EPYC, Intel Xeon)."]}